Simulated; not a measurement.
{"material": "amorphous Sn₇₁Mg₂₉ oxide", "family": "amorphous oxide semiconductors", "design": {"base": "Sn", "second": "Mg", "second_percent": 29, "third": null, "third_percent": 0, "fourth": null, "fourth_percent": 0}, "nominal_atomic_percent": {"Mg": 10.7, "O": 63.1, "Sn": 26.2}, "method": "One cell of this glass, which learned potentials quenched from the melt and DFT then relaxed. One cell's values scatter about the glass's. Springs kept the hot anions from pairing. So fast a quench leaves more disorder than a real glass has, and the composition may really crystallise or unmix. VASP then calculated the cells in r²SCAN+rVV10 at one k-point, without spin. A cell counts as relaxed if no force is over 0.15 eV/Å. A learned potential proposes how the ions follow a strain or a field, and directions in which it slides are pinned. That can leave one cell's modulus a fifth too high. The moduli are Voigt's averages, an upper bound. Neighbours are counted within 1.32 times the cation's usual distance to its three nearest anions, and their means are over the cations. The mean bond length averages each kind of bond's median. The formation energy is from the elements' crystals and molecules, whose runs had their own cutoff and k-meshes, with no correction. The electrons' responses are plain r²SCAN's. The spectrum is of independent electrons on a finer mesh, with the empty bands raised by HSE06's shift. Tauc's line is fitted where α is 30,000 to 200,000 per cm, and no gap is given where it ends well below the cells' lowest transitions. The index is at 633 nm, from ε∞ in a finite field, with that spectrum's dispersion.", "check_against_measurements": {"summary": "Against measurements on dense films and bulk glasses of oxides and oxynitrides, this method's mean error, and its root-mean-square error in a change, were: density 1% low and 5% (45 cases); Young's modulus 18% low and 21% (29 cases); index 1% high and 3% (34 cases); dielectric constant κ 3% low and 37% (76 cases); Tauc gap 13% low and 23% (31 cases, and 1 with no value). Over amorphous materials of all sorts, they were 1% high and 2% for 50 bond lengths, and 1% high and 13% for 53 coordination numbers. No formation energy or thermal conductivity was compared.", "properties": {"density": {"bar": "met", "least_change_taken_as_resolved": "12%"}, "Young's modulus": {"bar": "missed, with an error in a change of 21% (23% among films), against a bar of 11% and 64% for predicting no change", "least_change_taken_as_resolved": "26%"}, "refractive index": {"bar": "missed, with an error in a change of 4.1% among films, against a bar of 3.5% and 19% for predicting no change", "least_change_taken_as_resolved": "7%"}, "dielectric constant κ": {"bar": "missed, with an error in a change of 37% (45% among films), against a bar of 15% and 90% for predicting no change", "least_change_taken_as_resolved": "57%"}, "mean bond length": {"bar": "missed, with an error in a change of 2.7% among films, against a bar of 2% and 22% for predicting no change", "least_change_taken_as_resolved": "4%"}, "mean coordination number": {"bar": "missed, with an error in a change of 13% (15% among films), against a bar of 10% and 69% for predicting no change", "least_change_taken_as_resolved": "17%"}}}, "atoms_in_the_cell": {"Mg": 11, "O": 63, "Sn": 26}, "density_g_per_cm3": 5.881, "youngs_modulus_gpa": 141.563, "mean_coordination": 5.649, "mean_bond_length_angstrom": 2.059, "formation_energy_ev_per_atom": -2.019, "bulk_modulus_gpa": 120.564, "shear_modulus_gpa": 54.268, "failures": [], "structure_from_the_learned_potential": {"cubic_cell_side_angstrom": 10.736, "positions_angstrom": {"Mg": [[4.991, 5.048, 2.913], [4.928, 10.006, 0.137], [5.602, 10.168, 7.678], [10.679, 5.169, 5.884], [1.706, 0.15, 0.754], [4.972, 8.225, 4.815], [7.791, 3.331, 3.547], [6.214, 2.586, 8.191], [0.341, 2.909, 0.898], [0.579, 1.895, 6.484], [10.655, 8.566, 2.323]], "O": [[4.569, 1.112, 7.927], [1.625, 7.361, 2.274], [8.495, 9.722, 5.616], [7.18, 9.29, 8.277], [8.988, 6.599, 6.301], [3.586, 7.079, 5.846], [10.381, 9.412, 7.262], [8.576, 4.578, 2.004], [2.095, 2.643, 5.436], [5.29, 1.716, 4.786], [4.358, 9.619, 9.081], [0.885, 6.949, 6.105], [5.28, 3.643, 9.808], [0.728, 8.761, 4.349], [6.138, 10.5, 3.169], [1.278, 5.242, 4.135], [8.154, 7.58, 0.999], [0.346, 8.122, 0.244], [3.918, 4.424, 4.53], [7.078, 10.164, 0.476], [2.839, 4.455, 10.164], [8.262, 1.503, 4.222], [3.216, 9.814, 1.066], [6.564, 4.766, 3.972], [10.706, 3.846, 7.25], [9.438, 1.632, 1.403], [4.294, 6.3, 8.202], [7.079, 0.962, 7.016], [0.24, 0.727, 4.861], [2.08, 2.018, 0.566], [3.252, 9.011, 3.888], [2.502, 4.879, 7.026], [1.99, 8.617, 8.246], [0.499, 3.066, 2.911], [0.743, 10.516, 2.42], [0.081, 3.187, 9.764], [5.755, 5.447, 1.074], [6.757, 7.723, 3.927], [3.018, 1.271, 3.333], [1.125, 6.038, 9.033], [2.699, 0.105, 6.218], [0.431, 5.009, 1.164], [3.38, 6.889, 0.233], [4.97, 1.198, 0.687], [6.709, 2.394, 2.134], [7.701, 2.027, 9.553], [5.503, 8.405, 1.287], [9.144, 7.427, 8.91], [2.169, 2.062, 7.937], [9.23, 4.48, 4.607], [6.642, 6.638, 9.608], [9.292, 10.059, 9.639], [8.612, 4.888, 9.734], [8.969, 9.663, 2.685], [5.539, 9.718, 5.825], [6.42, 6.195, 6.382], [7.749, 4.018, 7.514], [9.58, 6.955, 3.673], [9.781, 1.446, 7.622], [1.269, 10.613, 9.595], [4.015, 6.735, 3.279], [4.976, 3.463, 6.956], [3.968, 3.408, 2.185]], "Sn": [[2.163, 7.109, 4.303], [7.884, 8.606, 9.972], [4.563, 5.232, 6.285], [7.587, 1.385, 0.655], [2.817, 10.646, 8.335], [1.424, 6.416, 0.271], [9.82, 0.726, 3.21], [9.997, 8.297, 5.633], [4.979, 1.463, 2.774], [7.759, 6.117, 4.692], [0.18, 8.932, 9.16], [2.383, 3.382, 3.646], [4.746, 5.651, 10.019], [3.612, 8.128, 1.9], [3.813, 2.81, 0.2], [10.304, 5.045, 2.974], [7.679, 5.615, 0.576], [1.933, 10.523, 4.253], [8.67, 10.559, 7.601], [7.868, 6.001, 8.024], [2.383, 6.834, 7.589], [3.777, 1.988, 6.301], [1.555, 3.909, 8.581], [6.839, 0.284, 5.094], [9.214, 3.134, 8.596], [7.138, 8.902, 2.34]]}}, "structure_relaxed_by_dft": {"cubic_cell_side_angstrom": 10.719, "positions_angstrom": {"Mg": [[4.977, 5.025, 2.908], [4.935, 9.988, 0.134], [5.597, 10.141, 7.669], [10.661, 5.16, 5.874], [1.706, 0.14, 0.748], [4.961, 8.217, 4.806], [7.767, 3.33, 3.573], [6.21, 2.588, 8.174], [0.333, 2.892, 0.898], [0.569, 1.883, 6.472], [10.638, 8.559, 2.317]], "O": [[4.565, 1.108, 7.931], [1.618, 7.343, 2.261], [8.473, 9.693, 5.607], [7.176, 9.256, 8.258], [8.979, 6.595, 6.298], [3.585, 7.063, 5.827], [10.373, 9.39, 7.24], [8.55, 4.576, 2.008], [2.082, 2.634, 5.43], [5.275, 1.711, 4.783], [4.349, 9.591, 9.07], [0.887, 6.93, 6.082], [5.275, 3.65, 9.777], [0.74, 8.744, 4.335], [6.133, 10.492, 3.156], [1.273, 5.216, 4.114], [8.155, 7.564, 1.005], [0.343, 8.1, 0.241], [3.903, 4.407, 4.514], [7.071, 10.155, 0.473], [2.827, 4.462, 10.155], [8.253, 1.51, 4.223], [3.237, 9.823, 1.081], [6.535, 4.766, 3.998], [10.681, 3.839, 7.239], [9.4, 1.643, 1.396], [4.287, 6.287, 8.183], [7.066, 0.959, 7.017], [0.235, 0.71, 4.863], [2.082, 2.006, 0.556], [3.258, 8.996, 3.875], [2.497, 4.867, 7.007], [1.99, 8.603, 8.211], [0.471, 3.024, 2.913], [0.746, 10.503, 2.411], [0.084, 3.182, 9.753], [5.735, 5.429, 1.077], [6.743, 7.716, 3.92], [3.011, 1.268, 3.332], [1.119, 6.038, 9.015], [2.69, 0.093, 6.212], [0.456, 4.98, 1.176], [3.374, 6.898, 0.217], [4.99, 1.204, 0.672], [6.679, 2.422, 2.151], [7.679, 2.036, 9.544], [5.508, 8.385, 1.283], [9.142, 7.416, 8.898], [2.169, 2.055, 7.933], [9.21, 4.474, 4.604], [6.626, 6.635, 9.588], [9.283, 10.044, 9.623], [8.609, 4.886, 9.729], [8.963, 9.658, 2.694], [5.53, 9.708, 5.812], [6.413, 6.198, 6.386], [7.731, 4.021, 7.507], [9.563, 6.953, 3.675], [9.759, 1.445, 7.609], [1.268, 10.586, 9.58], [4.006, 6.712, 3.263], [4.967, 3.456, 6.943], [3.942, 3.407, 2.163]], "Sn": [[2.163, 7.083, 4.286], [7.876, 8.596, 9.963], [4.567, 5.222, 6.26], [7.54, 1.404, 0.665], [2.813, 10.624, 8.319], [1.424, 6.397, 0.268], [9.817, 0.752, 3.2], [9.985, 8.284, 5.607], [4.963, 1.457, 2.771], [7.741, 6.12, 4.696], [0.182, 8.905, 9.138], [2.363, 3.363, 3.635], [4.736, 5.654, 10.002], [3.612, 8.117, 1.892], [3.81, 2.805, 0.18], [10.278, 5.033, 2.968], [7.656, 5.607, 0.579], [1.933, 10.498, 4.25], [8.663, 10.534, 7.587], [7.862, 6.001, 8.013], [2.384, 6.818, 7.566], [3.769, 1.982, 6.293], [1.553, 3.901, 8.564], [6.832, 0.292, 5.089], [9.198, 3.13, 8.587], [7.14, 8.893, 2.338]]}}, "run_times": ["melt and quench on the learned potential PET-MAD-S 1.6 (with VASP's single points, to correct its pressure), 6 runs (98 to 100 atoms): 2,742 to 6,235 s each on 16 vCPUs (AMD EPYC, Intel Xeon).", "r²SCAN+rVV10 relaxation in VASP, 6 runs (98 to 100 atoms): 317 to 693 s each on 16 vCPUs (AMD EPYC, Intel Xeon).", "r²SCAN response to a field in VASP, 4 runs (98 to 100 atoms): 1,545 to 2,391 s each on 16 vCPUs (AMD EPYC).", "r²SCAN+rVV10 force constants in VASP, 4 runs (98 to 100 atoms): 577 to 2,865 s each on 16 vCPUs (AMD EPYC, Intel Xeon).", "r²SCAN+rVV10 elastic constants in VASP, 6 runs (98 to 100 atoms): 1,060 to 1,720 s each on 16 vCPUs (AMD EPYC, Intel Xeon).", "HSE06 levels in VASP, 4 runs (98 to 100 atoms): 258 to 721 s each on 16 vCPUs (AMD EPYC).", "r²SCAN optical spectrum in VASP, 4 runs (98 to 100 atoms): 1,474 to 3,554 s each on 16 vCPUs (AMD EPYC)."]}